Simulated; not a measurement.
{"formula": "CaZn2Sb2", "space_group": "P-3m1", "property": "point defect", "of": {"defect": "Zn on Ca's site"}, "method": {"name": "HSE06 supercell at one k-point, with the atoms held where r²SCAN+rVV10 left them after a search in PBEsol, and corrected for its size", "program": "VASP 6.6.1, with our DFT code for the band gap and the permittivities, and pydefect 0.10.1 for the correction"}, "notes": ["An electron that might trap itself beside it wasn't sought. Only the nearest neighbours are listed, so longer bonds may be left out.", "The remaining notes are on the crystal's structure and ground state.", "With spin–orbit coupling a gap in r²SCAN+rVV10 is usually too narrow, so it needn't be nearer the real one than the gap without."], "caution": "Some of these results are doubtful; see the notes after them.", "structure": {"cell": {"a": 4.42, "c": 7.413}, "sites": [["Ca", "1a", 0, 0, 0], ["Zn", "2d", "1/3", "2/3", 0.3684], ["Sb", "2d", "1/3", "2/3", 0.7422]], "relaxed_in": "r²SCAN+rVV10", "starting_structure": "a measured one from the Crystallography Open Database"}, "values": {"host_band_gap_eV": 0.5, "stable_charges": null, "transition_levels": [{"charges": "0/-2", "above_valence_band_eV": null, "below_conduction_band_eV": null}]}, "ground_state": {"method": "r²SCAN+rVV10", "program": "our DFT code", "energy_above_hull_meV_per_atom": 0, "magnetic_order": "none"}, "notes_on_the_results": {"notes": ["Charges from +2 to −2 were calculated, in a supercell of 50 atoms whose images lie 10.7 Å apart. There, at one mean-value k-point, away from Γ, VASP relaxed 17 defect structures with PBEsol, and then, with r²SCAN+rVV10, the best at each charge that the defect held. A relaxation stops, often at its first step in the second functional, once it is predicted to gain under 4 meV more in the first or 8 meV in the second, and that gain is counted. One that runs out of steps may have up to 50 meV left. The size correction (after Kumagai and Oba) uses a static permittivity of 19 to 22 by axis, from our DFT code's perturbation theory with r²SCAN. That functional gives this crystal a direct gap of only 0.16 eV, so the permittivity is a rough one, from a coarse k-mesh that avoids the points of high symmetry.", "VASP then ran HSE06 on two of the defect's structures and on the perfect cell, with the atoms held. Those are the states that were stable in r²SCAN or might become so, and the hybrid hasn't tested any other charge. The valence-band top is the perfect cell's highest level, moved by r²SCAN's step from its k-point to the true top, and the gap of 0.5 eV is HSE06's by our DFT code. Spin–orbit coupling is left out, and may narrow that gap by up to a few tenths of an eV.", "As the Fermi level rises through the gap, the defect's charge seems to go from 0 to −2. (0/−2) isn't settled: at a charge of −1, its hole might trap itself in so polar a crystal, and no distortion that would trap it was calculated. Whatever that state's energy, the charges 0 and −2 cross 0.42 eV above the valence-band top and 0.08 eV below the conduction-band bottom. The charge of 0 may not be stable at all, since the state at a charge of −1 may lie lower. No positive state was found to be stable in the gap.", "Counting from the valence-band top, the study from r²SCAN+rVV10's energies, in the same gap, has (0/−2) unsettled at 0.32 eV.", "At a charge of 0, it has 3 Sb at 2.62 to 2.66 Å and 2 Zn at 2.67 to 3.90 Å, where Ca had 6 Sb at 3.19 Å and 6 Zn at 3.74 Å (of which 4 Zn are now 3.98 to 5.29 Å away and 3 Sb are now 4.20 to 4.40 Å away), and lies 1.8 Å off the site. At a charge of −2, it has 6 Sb at 2.98 to 3.08 Å and 6 Zn at 3.71 Å, where Ca had 6 Sb at 3.19 Å and 6 Zn at 3.74 Å.", "The remaining notes are on the crystal's structure and ground state.", "In r²SCAN+rVV10, a gap as narrow as this crystal's is often half the real one, or less."], "on_the_method": {"known_error": "This sort of defect wasn't checked systematically, but donors' levels deeper than 0.1 eV were 0.3 eV from measured ones on average, and anion vacancies' 0.5 eV."}}, "run_times": {"this_property": ["Our DFT code, r²SCAN single point, 2 runs (5 atoms): 6 s (75 k-points) and 7 s (375 k-points) on 4 vCPUs (AMD EPYC).", "Our DFT code, r²SCAN single point with band energies, 3 runs (5 atoms, 240 k-points): from 7 s (bands at 3 k-points) to 18 s (bands at 139 k-points) on 4 vCPUs, summing to 33 s.", "Our DFT code, HSE06 single point (5 atoms, 144 k-points): 20 s on 16 vCPUs (AMD EPYC).", "Our DFT code, HSE06 single point with band energies (5 atoms, 144 k-points, bands at 4 k-points): 43 s on 16 vCPUs (AMD EPYC).", "Our DFT code, r²SCAN single point with band energies (5 atoms, 196 k-points, bands at 4 k-points): 7 s on 4 vCPUs (AMD EPYC).", "Our DFT code, r²SCAN DFPT permittivity and Born charges with their ground state (5 atoms, 75 k-points): 2.3 min on 4 vCPUs (AMD EPYC).", "Our DFT code, r²SCAN DFPT Γ-point phonons with their ground state (5 atoms, 75 k-points): 4.5 min on 4 vCPUs (AMD EPYC).", "pydefect, finite-size charge corrections, 16 runs: 1 to 4 s each on 4 vCPUs (AMD EPYC), summing to 37 s.", "Its runs, timed or not, include those on the perfect crystal, and the semilocal search for the defect's structures."]}}